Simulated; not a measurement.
{"formula": "SrNi3Rh4O12", "space_group": "Im-3", "property": "magnetic moments under pressure", "method": {"name": "r²SCAN+U (U = 2.4 eV on Ni), from cells of slightly less and more volume with the shape and atoms relaxed, at 0 K", "program": "dft", "known_error": "In our tests of r²SCAN on three strongly magnetic metals, the net moment's fall with pressure was within 12% of the measured one in two of them, but three times too small in YFe₂, and in 29 crystals whose d ln m/d ln V was 1 or more, another meta-GGA found no magnetic order in half, and typically differed by a factor of two in the rest."}, "notes": ["The remaining notes are on the crystal's structure and ground state.", "r²SCAN+U can choose the wrong magnetic order, or give one to a crystal that really has none."], "caution": "Some of these results are doubtful; see the notes after them.", "structure": {"cell": {"a": 7.464}, "sites": [["Sr", "2a", 0, 0, 0], ["Ni", "6b", 0, 0.5, 0.5], ["Rh", "8c", 0.25, 0.25, 0.25], ["O", "24g", 0, 0.1777, 0.3117]], "relaxed_in": "r²SCAN+U (U = 2.4 eV on Ni)", "starting_structure": "a calculated one from the Open Quantum Materials Database"}, "values": {"log_moment_slope_with_log_volume": 1.23, "hydrostatic_bulk_modulus_GPa": 214}, "ground_state": {"method": "r²SCAN+U", "program": "dft", "energy_above_hull_meV_per_atom": 87, "magnetic_order": "ferrimagnetic", "kind_of_order_is_decided_in_this_method": false}, "notes_on_the_results": {"notes": ["With 2% less and more volume (steps of 0.02 in ln V), and the shape and atoms relaxed, in the same magnetic order, the pressure changes by +4.46 and −4.10 GPa, which is a bulk modulus of 214 GPa.", "The integral of the spin density's size, which is 0.39 μB per atom, changes by −2.66% when squeezed and by +2.26% when stretched, so d ln m/d ln V is 1.23. The net moment doesn't change.", "Its elastic constants didn't settle whether the structure is mechanically stable, and these results are for it with its symmetry kept.", "The remaining notes are on the crystal's structure and ground state.", "The magnetic order is undecided, since the lowest states are too close to rank with confidence.", "The crystal comes out as a metal with its U, which suits insulators: a U favours moments, and an order of charges or orbitals that would open a gap can be missed.", "The ground state leaves out spin–orbit coupling, which is strong on Rh, and can change or remove the moments, and with them the order and any gap."]}, "run_times": {"this_property": ["r²SCAN+U relaxation in a fixed cell, 3 runs (20 atoms, 8×8×8 k-mesh, spin-polarised): from 28 s (1 step) to 47 s (3 steps) on 16 vCPUs, summing to 1.8 min."]}}